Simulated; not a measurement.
{"capacitor": "A film of wurtzite GaN (0001), 8 cation planes thick, at the polar bulk's lattice, between Co(0001) electrodes", "model": "It's a periodic stack at 0 K, which starts as one domain with abrupt, coherent interfaces, though the search may move their outermost anions. One slab of the electrode joins the film's top to the next image's bottom, which shorts the capacitor. The cell's area is 35.1 Å², each plane has 4 of the film's cations, and the electrodes are strained onto it. Unless a change is named, the film starts stoichiometric, in whole bilayers. Polarisation is counted from the flat, layered form's, so it points to the metal-polar face.", "method": "Plane-wave PAW DFT in VASP 6.6.1 at 520 eV, with 5 irreducible k-points, Gaussian smearing of 0.15 eV and collinear spin. For each face the learned potential PET-MAD proposed structures, from a basin-hopping search of the registry and the outermost atoms' places, at one orientation of the electrode. Where it found several low ones, they were ranked by three DFT steps each, in a film of 6 cation planes whose middle was held as in the bulk. The whole stack's atoms and its third cell vector were then relaxed in r²SCAN+rVV10, with PET-MAD proposing the steps. Every other method is a single point on that structure. A barrier is the distance from the Fermi level to the film's band edge, extrapolated to its outermost cations along the straight line of the electrostatic potential at its middle's atoms, whose slope is the field. In a polar (001) fluorite that line is fitted with a tail from each face, which falls to 31% a plane, so its field is the one that the middle would have without the faces' distortions. r²SCAN+rVV10's edges are those of a crystal that repeats the film's middle, on a Γ-centred mesh and without spin–orbit coupling. Each other method's edges are those, moved by its difference from r²SCAN+rVV10 in the bulk. r²SCAN+rVV10, PBEsol, LDA and RPBE, whose gaps are too small, are each self-consistent in the whole stack. The values with HSE06's edges keep r²SCAN+rVV10's potential and Fermi level in the stack. The polarisation is the Berry phase of the crystal that repeats the middle, and the displacement field adds the electrons' response to the film's field, by PBEsol's optical permittivity. A layer's offset is null where it lacks a fifth or more of the bulk's anions. A contact is a pair within 1.2 times the sum of its covalent radii, and isn't a bond where anions lie between two metals.", "known_errors": "These ideal interfaces miss our marks against measured ones, which are rough, oxidised and full of defects. Our 52 barriers with HSE06's edges are a mean of 0.6 eV (28%) off, counting three that we couldn't calculate as wholly wrong, and their changes between electrodes 0.47 eV (94%), with 71% of signs right. In GaN the Fermi level always came out too near the valence band, by up to 1.2 eV. In our own tests, HSE06 in the whole stack differed from its edges alone by a mean of 0.15 eV, and by up to 0.7 (25%). An electrode twice as thick moved two stacks' barriers by up to 0.07 eV (3%), and Quantum ESPRESSO matched VASP's PBEsol barriers to a mean of 0.01 eV (under 1%). The barriers' changes on switching also miss our mark. Eight are a mean of 0.7 eV (130%) from measured ones, which is worse than guessing no change. SrRuO₃'s screening length on BaTiO₃ is 2.1 and 3.4 times two measured ones. An electrode twice as thick moved two stacks' changes by 0.05 eV (14 and 10%). Faces of nearly the same energy can have very different barriers, and the search can miss a lower one. Between HfO₂, Hf₀.₅Zr₀.₅O₂ and ZrO₂ on one electrode, beyond the usual shift between those films, 30% of the barriers differed by over 0.25 eV (14% of their mean), and the worst by 2.5 eV, which can reverse the change on switching. So such a difference may come from the face that was found, and not from the film or electrode.", "numerical_checks": "The relaxation took 5 DFT points, and left a largest force of 0.028 eV/Å. A finer k-mesh moves PBEsol's barriers by up to 0.004 eV (0.2% of its gap), and the voltage across the film from 0.444 to 0.439 V (by 1%).", "doubts": ["Some of these results are doubtful; see the notes after them."], "the_film's_bulk": {"lattice": "stress-free", "atoms_in_its_cell": 4, "that_cell's_r²SCAN+rVV10_edges_A": [3.181, 3.181, 5.181], "angles_deg": [90.0, 90.0, 120.0], "gaps_eV": {"r²SCAN+rVV10": 2.32, "PBEsol": 1.91, "LDA": 1.96, "RPBE": 2.01, "TASK": 3.0, "HSE06": 3.25}, "the_polar_phase's_r²SCAN+rVV10_polarisation_across_the_film_uC_per_cm2": 133.9, "its_PBEsol_optical_permittivity": 5.9}, "the_electrodes": {"crystal": "hcp Co", "face": "Co(0001)", "r²SCAN+rVV10_bulk_a_b_c_A": [2.466, 2.466, 4.002], "principal_strains_to_fit_the_film_percent": [-2.5, -2.5], "atomic_planes": 6, "atoms_in_its_first_plane": {"Co": 7}}, "on_switching": {"about": "The downward state is the upward one inverted. Each polarity has its own lowest interfaces, so these include any change in their bonding or registry, which a real electrode may not follow. The effective screening length is ε₀ times the barrier's change over the displacement field's, and is negative where that bonding outweighs the imperfect screening.", "either_electrode": {"electron_barrier_with_the_polarisation_pointing_away_less_towards_it_eV": {"r²SCAN+rVV10": -0.57, "PBEsol": -0.44, "LDA": -0.42, "RPBE": -0.47, "the_methods_agree_in_sign": "yes", "PBEsol_on_a_finer_k-mesh": -0.44}, "r²SCAN+rVV10_effective_screening_length_A": -0.019}}, "polarised_upwards": {"outcome": "It stays polar, with 101% of the bulk's polarisation across its middle.", "between_the_outermost_cation_planes_A": 18.19, "barriers_at_the_bottom_and_top_eV": {"HSE06's edges on r²SCAN+rVV10's line-up": {"for_electrons": [1.12, 1.69], "for_holes": [2.12, 1.54]}, "r²SCAN+rVV10": {"for_electrons": [0.74, 1.32], "for_holes": [1.56, 0.98]}, "PBEsol": {"for_electrons": [0.56, 1.01], "for_holes": [1.33, 0.89]}, "LDA": {"for_electrons": [0.64, 1.06], "for_holes": [1.31, 0.89]}, "RPBE": {"for_electrons": [0.6, 1.07], "for_holes": [1.4, 0.93]}, "PBEsol_on_a_finer_k-mesh": {"for_electrons": [0.57, 1.01], "for_holes": [1.33, 0.89]}}, "upward_field_in_the_film_MV_per_cm": {"r²SCAN+rVV10": 3.2, "PBEsol": 2.4, "LDA": 2.3, "RPBE": 2.6}, "r²SCAN+rVV10_in_the_middle": {"upward_polarisation_of_its_structure_at_no_field_uC_per_cm2": 135.2, "upward_displacement_field_uC_per_cm2": 136.8, "strain_across_the_film_percent": 0.0}, "r²SCAN+rVV10_cation_planes_from_the_bottom": {"height_A": [0.0, 2.59, 5.18, 7.77, 10.36, 12.95, 15.54, 18.19], "cations'_offset_above_their_layer's_anions_A": [0.66, 0.64, 0.64, 0.65, 0.65, 0.65, 0.65, 0.7], "that_offset_in_the_bulk_A": [0.64, 0.64, 0.64, 0.64, 0.64, 0.64, 0.64, 0.64], "states_at_the_Fermi_level_per_eV_and_cation": [0.024, 0.0024, 0.00034, 7.5e-05, 0.00029, 0.0019, 0.015, 0.054], "cations'_mean_Bader_charge_e": [1.59, 1.62, 1.62, 1.62, 1.62, 1.62, 1.61, 1.29]}, "r²SCAN+rVV10_interfaces": {"bottom": {"outermost_cations_to_the_electrode's_first_plane_A": 2.56, "that_plane's_buckling_A": 0.12, "outermost_non-metals'_heights_beyond_those_cations_A": {"N": [0.52, 0.71, 0.71, 0.71]}, "contacts_from_the_film_to_the_electrode": [{"pair": "N–Co", "per_nm2": 20.0, "shortest_and_mean_A": [1.97, 2.15]}, {"pair": "Ga–Co", "per_nm2": 17.1, "shortest_and_mean_A": [2.71, 2.8]}], "Bader_charge_of_the_electrode's_nearer_half_e_per_nm2": 3.87, "outermost_non-metals'_mean_Bader_charges_e": {"N": -1.54}, "mean_moment_in_the_electrode's_first_plane_muB": 1.87, "search": "PET-MAD relaxed 192 structures, and DFT tried 4. In J/m² over the chosen one they had 0.00, 0.06, 0.78, 0.77 in r²SCAN+rVV10, roughly, and 0.00, 0.05, 0.38, 0.47 on PET-MAD."}, "top": {"outermost_cations_to_the_electrode's_first_plane_A": 2.32, "that_plane's_buckling_A": 0.17, "outermost_non-metals'_heights_beyond_those_cations_A": {"N": [-0.71, -0.7, -0.7, -0.7]}, "contacts_from_the_film_to_the_electrode": [{"pair": "Ga–Co", "per_nm2": 34.2, "shortest_and_mean_A": [2.48, 2.74]}], "Bader_charge_of_the_electrode's_nearer_half_e_per_nm2": -1.32, "outermost_non-metals'_mean_Bader_charges_e": {"N": -1.57}, "mean_moment_in_the_electrode's_first_plane_muB": 1.78, "search": "PET-MAD relaxed 192 structures, and DFT tried 4. In J/m² over the chosen one they had 0.00, 0.00, 0.98, 0.98 in r²SCAN+rVV10, roughly, and -0.00, 0.00, 0.30, 0.41 on PET-MAD."}}, "r²SCAN+rVV10_structure": {"formula": "Ga32N32Co42", "cell_A": [[6.363, 0.0, 0.0], [-3.181, 5.51, 0.0], [-2.699, -1.294, 33.203]], "only_these_atoms_are_printed": "those from 0.7 Å inside the outermost cations' planes to 3.7 Å outside", "atoms_x_y_z_A": "Co -1.08 3.31 -2.61; Co 2.46 0.17 -2.61; Co 3.40 4.80 -2.61; Co 3.00 2.54 -2.53; Co 0.70 1.65 -2.53; Co 1.08 4.08 -2.52; Co 4.78 0.92 -2.49; N 1.62 0.93 -0.71; N 0.03 3.68 -0.71; N 3.21 3.68 -0.71; N 4.80 0.93 -0.52; Ga 1.62 2.77 -0.01; Ga 0.03 0.01 0.00; Ga -1.57 2.77 0.00; Ga 3.20 0.01 0.00; N 3.19 0.01 17.49; N 1.58 2.75 17.49; N -3.17 5.50 17.50; Ga -0.01 3.69 18.18; Ga 4.80 0.92 18.18; Ga 3.18 3.65 18.19; Ga 1.59 0.92 18.21; Co -1.56 2.77 20.39; Co 2.52 1.99 20.49; Co -1.10 5.14 20.50; Co 0.25 1.19 20.50; Co 0.73 3.56 20.56; Co 2.97 4.36 20.56; Co 4.34 0.39 20.56"}}, "notes_on_the_results": {"doubts": ["In this stack, the bottom electrode's plane 1, counted from the film, slid over the next by 1.4 Å, out of its crystal's stacking.", "In this stack, the top electrode's plane 1, counted from the film, slid over the next by 1.4 Å, out of its crystal's stacking."]}, "run_times": ["r²SCAN+rVV10 relaxation of the film's bulk crystal in VASP (4 atoms): 376 s on 32 vCPUs (AMD EPYC).", "r²SCAN+rVV10, PBEsol, LDA, RPBE, TASK band edges of the film's bulk crystal in VASP (4 atoms): 32 s on 32 vCPUs (AMD EPYC).", "HSE06 band edges of the film's bulk crystal in VASP (4 atoms): 191 s on 32 vCPUs (AMD EPYC).", "r²SCAN+rVV10 Berry phases and PBEsol optical permittivity of the film's bulk crystal in VASP (4 atoms): 230 s on 32 vCPUs (AMD EPYC).", "r²SCAN+rVV10 relaxation of an electrode's bulk crystal in VASP (2 atoms): 324 s on 16 vCPUs (AMD EPYC).", "search for an interface's structure with the learned potential PET-MAD, 2 runs (74 atoms): 250 to 330 s each on 32 vCPUs (AMD EPYC, Intel Xeon).", "first relaxation of a capacitor with the learned potential PET-MAD, 8 runs (90 to 106 atoms): 13 to 27 s each on 8 vCPUs (AMD EPYC).", "r²SCAN+rVV10 relaxation of a capacitor in VASP, with steps from PET-MAD, 8 runs (90 to 106 atoms): 5,624 to 12,208 s each on 32 vCPUs (AMD EPYC, Intel Xeon).", "r²SCAN+rVV10 single point of a capacitor in VASP, with Bader charges by critic2 (106 atoms): 6,654 s on 32 vCPUs (Intel Xeon).", "PBEsol, LDA, RPBE single points of a capacitor in VASP (106 atoms): 8,469 s on 32 vCPUs (AMD EPYC).", "PBEsol single point of a capacitor in VASP (106 atoms): 2,810 s on 32 vCPUs (AMD EPYC).", "single points of a capacitor in VASP, with no result: 5,319 s on 32 vCPUs (AMD EPYC).", "r²SCAN+rVV10 band edges and Berry phase of a crystal that repeats the film's middle in VASP (4 atoms): 36 s on 32 vCPUs (AMD EPYC)."]}